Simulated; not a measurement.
{"subject": "Segregation of Y in place of Al, at charge 0, to the (01-12) twin boundary of Al2O3 (corundum)", "series": ["Guests in place of Al at the (01-12) twin boundary of Al2O3 (corundum), in which the guest or its charge changes", "Y in place of Al, at charge 0, at the grain boundaries of Al2O3 (corundum), in which the boundary changes"], "method": "Plane-wave PAW r²SCAN, at a cutoff of 540 eV, with no spin–orbit coupling, zero-point energy or entropy. The periodic cell has 400 sites and one guest for every 0.98 nm² of the boundary, 10.3 Å from its images. Its size is fixed, and its second boundary is 17.4 Å away. The learned potential PET-MAD proposed forms at the boundary from 20 starts. r²SCAN relaxed 2 of those forms, mostly the likeliest to be lowest, and then 3 distortions of its lowest. The perfect crystal, in a cell of 270 sites, was searched likewise. Throughout, the perfect crystal included, the guest replaces one Al atom. It may prefer another sort of site, which isn't compared here. A guest beside a vacancy wasn't tried, and a large one may lie lower there. Relaxations ran to 0.015 eV/Å, looser than the program's default, on 2 k-points with a Gaussian smearing of 0.01 eV. Each energy is a single point, with a search for lower electronic states, extrapolated to no smearing. The other cells' meshes are about as dense. The other methods are such single points on r²SCAN's lowest structures, scaled to their own volume of Al2O3: HSE06 (510 eV, lengths × 0.9986), DD-PBE0 (510 eV, lengths × 0.9956) and PBEsol (510 eV, lengths × 1.0026). DD-PBE0 is the dielectric-dependent hybrid, with 32.2% of exact exchange, from r²SCAN's ε∞ of the crystal. The hybrids' search is the program's lighter one, without its test of stability. Levels are one-electron energies, averaged over the k-points and counted from the perfect crystal's valence edge in the same method. Up to four near the gap are listed, if they lie in it or have a fifth of their weight near the guest. Neighbours are an element's atoms up to 1.25 times as far as its nearest. A segregation energy is a form's energy less that of the guest's lowest form in the perfect crystal, so a negative one means that the boundary binds it. Whether the guest would dissolve or precipitate isn't tested.", "known_errors": "In our tests on 5 cases in oxides, twice the area moved the lowest segregation energy by 0.07 eV on average (12% of the mean size, and at most 0.29 eV). Harder searches on other potentials found a form over 0.05 eV lower, in the bulk or at the boundary, in none of 12 random cases.", "lab_check": "Our segregation energies in oxides have no lab check, as we found no usable measurement.", "clean_boundary": {"method": "r²SCAN", "crystal": "corundum", "disorientation_deg": 86.01, "energy_J_m2": 0.719, "excess_volume_A": -0.01, "work_of_separation_J_m2": 3.14, "roomiest_hole_radius_A": 1.93, "roomiest_hole_radius_in_the_bulk_A": 1.93, "repeat_in_coincidence_cells": 1, "found_by": "A search of 1,008 trials on interatomic potentials, ranked by the learned PET-MAD, varied the grains' slide, the boundary's number of atoms and its repeat, at the crystal's composition. r²SCAN relaxed the lowest candidates, and this is the lowest of those that ended soundly, or the simplest that ties with it."}, "gap_of_the_perfect_crystal_eV": {"r²SCAN": 7.15, "HSE06": 8.17, "DD-PBE0": 9.82, "PBEsol": 6.04}, "in_the_perfect_crystal": [{"form": "in place of Al", "r²SCAN": {"site_without_the_guest": {"neighbours": "6 O at a mean 1.92 Å", "Voronoi_volume_A3": 7.2}, "guest_off_that_site_A": 0.32, "guest_to_neighbours_A": {"O": [2.06, 2.06, 2.06, 2.29, 2.29, 2.29]}, "guest_Voronoi_volume_A3": 10.4, "largest_move_of_the_host_A": 0.34, "guest_Bader_charge_e": 2.18, "levels": [{"eV": -0.01, "filling": 1.0, "share_on_the_guest": 0.01, "share_within_3.2_A": 0.39}, {"eV": 0.06, "filling": 1.0, "share_on_the_guest": 0.02, "share_within_3.2_A": 0.42}, {"eV": 7.62, "filling": 0.0, "share_on_the_guest": 0.09, "share_within_3.2_A": 0.26}, {"eV": 7.92, "filling": 0.0, "share_on_the_guest": 0.44, "share_within_3.2_A": 0.77}]}, "HSE06": {"levels": [{"eV": -0.05, "filling": 1.0, "share_on_the_guest": 0.01, "share_within_3.2_A": 0.32}, {"eV": 0.02, "filling": 1.0, "share_on_the_guest": 0.02, "share_within_3.2_A": 0.38}, {"eV": 0.03, "filling": 1.0, "share_on_the_guest": 0.01, "share_within_3.2_A": 0.36}, {"eV": 8.66, "filling": 0.0, "share_on_the_guest": 0.05, "share_within_3.2_A": 0.2}]}}], "at_the_boundary": [{"form": "in place of Al, 1.0 Å from the plane (the roomiest site)", "such_places_per_nm2": 16.38, "r²SCAN": {"site_without_the_guest": {"neighbours": "6 O at a mean 1.95 Å", "Voronoi_volume_A3": 7.5}, "guest_off_that_site_A": 0.34, "guest_to_neighbours_A": {"O": [2.1, 2.15, 2.19, 2.19, 2.2, 2.34, 2.6], "Al": [2.83, 2.96, 3.0, 3.01, 3.07, 3.07, 3.28, 3.33, 3.37, 3.49]}, "guest_Voronoi_volume_A3": 9.9, "largest_move_of_the_host_A": 0.41, "guest_Bader_charge_e": 2.19, "levels": [{"eV": 0.03, "filling": 1.0, "share_on_the_guest": 0.01, "share_within_3.2_A": 0.22}, {"eV": 0.1, "filling": 1.0, "share_on_the_guest": 0.01, "share_within_3.2_A": 0.35}, {"eV": 0.15, "filling": 1.0, "share_on_the_guest": 0.02, "share_within_3.2_A": 0.47}, {"eV": 7.36, "filling": 0.0, "share_on_the_guest": 0.25, "share_within_3.2_A": 0.47}], "segregation_energy_eV": -1.25}, "HSE06": {"levels": [{"eV": 0.0, "filling": 1.0, "share_on_the_guest": 0.01, "share_within_3.2_A": 0.2}, {"eV": 0.07, "filling": 1.0, "share_on_the_guest": 0.01, "share_within_3.2_A": 0.32}, {"eV": 0.11, "filling": 1.0, "share_on_the_guest": 0.01, "share_within_3.2_A": 0.42}, {"eV": 8.43, "filling": 0.0, "share_on_the_guest": 0.08, "share_within_3.2_A": 0.23}]}}, {"form": "in place of Al, 2.5 Å from the plane (the tightest site)", "such_places_per_nm2": 16.38, "r²SCAN": {"site_without_the_guest": {"neighbours": "6 O at a mean 1.91 Å", "Voronoi_volume_A3": 7.1}, "guest_off_that_site_A": 0.36, "guest_to_neighbours_A": {"O": [2.05, 2.06, 2.06, 2.29, 2.29, 2.3]}, "guest_Voronoi_volume_A3": 10.3, "largest_move_of_the_host_A": 0.36, "guest_Bader_charge_e": 2.18, "levels": [{"eV": 0.09, "filling": 1.0, "share_on_the_guest": 0.02, "share_within_3.2_A": 0.43}, {"eV": 0.18, "filling": 1.0, "share_on_the_guest": 0.02, "share_within_3.2_A": 0.4}, {"eV": 7.8, "filling": 0.0, "share_on_the_guest": 0.26, "share_within_3.2_A": 0.46}, {"eV": 7.96, "filling": 0.0, "share_on_the_guest": 0.48, "share_within_3.2_A": 0.83}], "segregation_energy_eV": 0.24}}], "lowest_form": {"segregation_energy_eV": {"r²SCAN": -1.25, "HSE06": -1.23, "DD-PBE0": -1.26, "PBEsol": -1.13}, "agreement": "The methods agree on the sign. In r²SCAN, HSE06, DD-PBE0 and PBEsol the boundary binds the guest. They span 0.13 eV, or 10% of the largest."}, "cohesion": {"method": "The cell is parted at the weakest cut that was found for the clean boundary (others may be as weak) by 13 Å of vacuum, with a dipole correction, and relaxed. The change in the work of separation is the guest's energy on the faces less that in its lowest form at the boundary (Rice and Wang's measure), so a positive one strengthens it and a negative one embrittles it. This is ideal brittle parting, with no plasticity, and it matters only as far as the guest gathers there. r²SCAN relaxed 1 of the potential's forms on the faces.", "lab_check": "Too few measurements could be compared to pass or fail our changes to cohesion in oxides. r²SCAN had the wrong sign for the only guest with a value, which loose tests find to strengthen Al₂O₃'s boundaries.", "with_the_guest_in_its_lowest_form_on_or_just_under_either_face": {"form": "in place of Al, 0.3 Å beyond the outermost plane of a face that ends in Al and O", "r²SCAN": {"site_without_the_guest": {"neighbours": "5 O at a mean 1.87 Å"}, "guest_off_that_site_A": 0.77, "guest_to_neighbours_A": {"O": [2.06, 2.1, 2.21, 2.29, 2.57]}, "largest_move_of_the_host_A": 0.25, "guest_Bader_charge_e": 2.21, "levels": [{"eV": 5.01, "filling": 0.0, "share_on_the_guest": 0.52, "share_within_3.2_A": 0.75}, {"eV": 5.78, "filling": 0.0, "share_on_the_guest": 0.09, "share_within_3.2_A": 0.18}, {"eV": 5.99, "filling": 0.0, "share_on_the_guest": 0.09, "share_within_3.2_A": 0.16}, {"eV": 6.04, "filling": 0.0, "share_on_the_guest": 0.24, "share_within_3.2_A": 0.46}], "segregation_energy_eV": -2.51}, "HSE06": {"levels": [{"eV": 5.63, "filling": 0.0, "share_on_the_guest": 0.57, "share_within_3.2_A": 0.8}, {"eV": 6.6, "filling": 0.0, "share_on_the_guest": 0.08, "share_within_3.2_A": 0.17}, {"eV": 6.78, "filling": 0.0, "share_on_the_guest": 0.12, "share_within_3.2_A": 0.31}, {"eV": 6.89, "filling": 0.0, "share_on_the_guest": 0.17, "share_within_3.2_A": 0.29}]}, "change_in_work_of_separation_eV_per_guest": {"r²SCAN": -1.26, "HSE06": -1.22, "DD-PBE0": -1.25, "PBEsol": -1.09}, "at_this_coverage": {"r²SCAN": {"J_m2": -0.21, "percent_of_the_clean_work": -6.6}}, "agreement": "The methods agree on the sign. In r²SCAN, HSE06, DD-PBE0 and PBEsol it lowers the work of separation of the boundary. They span 0.17 eV, or 13% of the largest."}, "with_the_guest_left_where_that_cut_finds_it": "the same form"}, "structure": {"about": "The lowest form at the boundary, relaxed in r²SCAN, in Å, from the guest outwards. The boundary is normal to z.", "cell": [[9.519, 5.13, 0.0], [0.0, 10.26, 0.0], [0.0, 0.0, 34.782]], "atoms": "Y 0.00 0.00 0.00; O 0.77 -1.10 1.62; O -1.97 -0.87 0.11; O -0.82 2.03 0.04; O 1.45 1.08 -1.24; O 0.94 -1.67 -1.08; O -0.87 0.40 -2.14; O 1.53 1.64 1.31; O -0.97 0.84 2.35; Al -0.11 2.17 -1.82; Al 2.31 -0.46 -1.79; Al 2.39 -0.26 1.81; Al -0.11 2.47 1.71; O 2.96 -0.77 0.08; Al -2.47 -0.45 -1.76; Al -2.51 -0.24 1.76; Al -0.06 -0.58 3.23; Al -0.07 -2.82 1.77; Al 2.30 2.44 -0.34; O -1.52 -1.67 2.51; O -0.76 -3.34 0.08; Al -0.08 -3.02 -1.75; O -1.73 -2.22 -2.08; Al -2.53 2.47 -0.29; Al 2.28 -2.75 -0.30; Al -2.50 -2.70 -0.27; O -3.41 0.98 -1.05; Al -0.10 0.25 -3.81; O 0.86 3.56 -1.09; O 1.55 -0.55 -3.47; O -3.16 1.74 1.38; O 1.58 0.26 3.55; O -1.76 2.94 -2.12; O 1.63 -3.48 1.40; O 0.63 2.05 -3.50; O 3.06 -2.24 -2.10; O 3.98 1.76 0.06; O 0.65 -2.39 3.62; O -3.95 -1.60 -1.08; Al 2.28 2.03 3.19; O 3.27 -1.69 2.51; O 3.96 0.32 -2.09; Al -2.48 2.06 3.16; O -4.21 -0.85 1.40; O 1.36 -4.19 -1.05; O 0.60 4.28 1.37; O 0.64 2.82 3.50; O -1.53 3.48 2.48; O 3.73 0.90 2.49; Al 4.68 -0.13 -0.28; O 0.64 -3.11 -3.46; O 3.05 2.93 -2.12; O -3.18 0.26 3.51; O -3.20 -0.54 -3.46; O -1.01 -1.21 -4.52; O -3.16 -3.40 1.39; O -1.56 1.36 -4.54; Al -0.07 4.99 -0.30; O -0.81 -0.61 4.90; O -1.03 -4.23 2.49; Al 2.29 -2.34 -3.81; Al 2.29 -3.11 3.21; Al -2.48 -3.08 3.19; Al -2.46 -2.33 -3.80; O 2.98 4.32 0.06; Al 2.30 2.80 -3.82; O -0.82 -4.79 -2.09; O 3.19 3.44 2.46; Al -2.47 2.81 -3.82; Al 4.67 2.11 -1.77; O -3.42 -4.15 -1.05; Al 4.64 2.38 1.71; Al 2.30 4.67 -1.77; O -1.72 1.95 4.85; Al -0.08 4.62 3.20; O 0.64 0.67 -5.59; O 3.21 1.35 -4.51; Al 2.28 -0.10 -5.23; Al 2.31 4.94 1.71; Al 4.71 -0.52 3.19; Al 2.31 0.17 5.26; O -4.11 2.02 -3.46; Al -2.46 0.17 5.23; Al -2.47 -0.09 -5.23; Al -0.09 2.48 -5.24; Al -0.09 -2.42 5.28; Al -0.09 -2.66 -5.23; O -4.13 -2.29 3.52; Al -0.08 2.73 5.23; O 1.56 4.60 -3.47; O 3.75 -1.22 -4.52; Al 4.67 0.23 -3.81; O 3.02 1.96 4.89; Al -2.45 -5.29 1.71; O -1.01 3.93 -4.53; O -1.55 -3.77 -4.51; O -1.74 -3.17 4.90; O -4.10 2.83 3.53; O 1.56 -1.90 -5.59; O -1.80 -5.85 0.06; O 0.84 1.29 5.95; Al -0.09 -4.89 -3.81; O -4.11 -3.11 -3.47; O 1.38 -1.28 5.97; O 3.95 -0.60 4.89; Al -2.47 -5.56 -1.76; O 3.03 -3.18 4.90; O 1.57 5.37 3.54; O 1.57 3.24 -5.60; Al -0.08 -0.16 6.66; O -3.19 -1.89 -5.59; O -0.81 4.52 4.89; O -3.19 -4.85 3.53; Al 4.69 4.97 -0.30; O -3.38 -1.27 5.94; O -4.12 0.67 -5.59; O 3.94 5.47 -2.09; O 3.75 3.92 -4.53; O -1.74 -0.19 -6.94; O 0.84 -3.86 5.98; O 0.64 -4.46 -5.59; O 1.37 3.84 5.94; O -3.20 3.24 -5.59; O -3.91 1.29 5.94; O -1.73 0.62 7.01; Al 4.66 4.60 3.19; Al -0.09 0.58 -7.29; O -0.81 -1.96 7.02; O -3.20 -5.66 -3.46; O -0.82 2.38 -6.94; O -4.16 -5.95 1.38; Al 4.68 -2.39 5.24; Al 4.68 2.47 -5.23; Al 2.30 2.41 6.66; Al -2.46 2.41 6.66; O -0.82 -2.75 -6.93; O 3.74 6.03 2.50; Al 4.67 2.73 5.24; Al 2.31 -2.73 6.67; O 3.02 -0.19 -6.93; Al -2.47 -2.72 6.66; Al 2.29 5.03 -5.24; Al -2.46 -4.96 5.24; O 3.03 0.61 7.02; O -0.81 3.17 7.01; O 3.94 4.53 4.89; Al -2.47 -5.22 -5.23; Al 2.30 5.29 5.25; O -3.92 -6.72 -1.04; Al 2.29 -1.98 -7.29; Al -2.47 -1.98 -7.29; O 3.98 6.89 0.07; Al 4.67 5.36 -3.81; O 0.83 -0.86 -8.00; O -3.93 -3.84 5.95; Al 4.68 -0.16 6.66; O -4.12 -4.46 -5.59; Al 2.29 3.15 -7.29; O 3.96 -1.95 7.02; O 1.37 1.70 -8.00; Al -0.09 4.96 6.67; Al -2.47 3.15 -7.29; O 3.94 2.38 -6.93; O 0.65 -0.24 8.36; O 3.94 -2.75 -6.93; O 3.21 6.48 -4.52; O -1.74 -4.52 7.02; Al -0.09 -4.55 -7.29; O 3.95 3.18 7.02; Al 4.67 0.58 -7.29; Al 4.68 7.23 -1.76; O 1.37 -3.43 -8.00; O 1.57 2.33 8.36; O -3.39 1.70 -8.00; O -1.74 -5.31 -6.94; O -3.93 -0.86 -8.00; Al -0.08 -2.03 8.72; O 1.57 -2.80 8.37; Al 4.65 7.49 1.73; Al 2.29 0.25 -8.70; Al -0.09 -2.31 -8.71; Al 2.30 0.53 8.72; O 3.02 4.95 -6.94; Al -2.47 0.25 -8.70; Al -2.46 0.53 8.72; O 0.83 4.27 -8.00; Al -0.09 2.82 -8.71; O -0.82 1.02 -9.06; O -3.19 2.33 8.36; Al -0.08 3.09 8.72; O -4.11 -0.24 8.36; O -3.39 -3.43 -8.00; O -1.74 -1.54 -9.06; O -3.38 -6.41 5.94; O -3.19 -2.80 8.36; Al 4.68 4.97 6.66; O 3.03 5.74 7.02; O -1.54 -0.91 9.42; O -1.00 1.65 9.42; O 3.02 -1.54 -9.06; O 0.65 4.88 8.36; O -1.74 3.59 -9.06; O 3.94 1.02 -9.06; O -0.82 -4.11 -9.06; O 3.22 -0.91 9.43; O -1.00 -3.48 9.43; Al 4.68 -2.03 8.72; Al -0.08 0.21 10.14; Al 4.67 -2.31 -8.71; Al -2.46 -4.60 8.72; O 3.02 3.59 -9.06; Al 4.67 2.82 -8.70; Al -2.47 -4.88 -8.71; O 3.76 1.65 9.43; Al 4.67 7.60 -5.23; Al 4.68 3.10 8.72; Al 4.67 5.71 -7.29; O -1.54 4.21 9.42; Al 2.29 5.38 -8.71; O 1.56 0.16 -10.41; O 0.65 -1.59 10.49; Al 2.30 5.66 8.72; O 1.57 0.98 10.49; Al 2.30 -2.36 10.14; Al -2.46 -2.36 10.13; O 0.64 -2.40 -10.41; O -3.93 -5.99 -8.00; O -4.11 -5.37 8.36; Al 2.30 2.77 10.14; O 0.64 2.73 -10.41; Al -2.46 2.77 10.14; Al -0.09 0.93 -10.76; O 3.22 4.22 9.43; O -3.19 0.16 -10.41; O -3.19 0.98 10.49; O 0.65 3.54 10.49; Al 2.29 -1.64 -10.76; Al -2.47 -1.64 -10.76; Al 4.68 0.21 10.14; Al -0.08 -4.93 10.14; O -4.11 -1.59 10.49; O 1.57 -4.16 10.49; O -4.12 -2.40 -10.41; O -4.12 2.73 -10.41; O -1.01 -0.52 -11.48; Al 2.29 3.49 -10.76; Al -0.09 -4.20 -10.76; Al -2.47 3.50 -10.76; O 3.94 6.15 -9.06; O -3.19 -4.15 10.49; O -1.55 2.05 -11.48; Al 4.67 0.93 -10.76; O 1.57 5.29 -10.41; O -0.81 0.13 11.83; O -3.20 -4.97 -10.41; O -1.55 -3.08 -11.48; O 3.75 -0.52 -11.48; O 3.21 2.05 -11.48; O 3.76 6.78 9.43; O -1.73 -2.44 11.83; O -1.73 2.69 11.83; Al -0.08 -1.67 12.20; O 3.21 -3.08 -11.48; Al -0.09 -1.97 -12.18; Al 4.68 5.34 10.14; Al 2.29 0.60 -12.18; Al -2.47 0.60 -12.18; Al 2.30 0.90 12.20; O 3.02 -2.44 11.83; Al -2.46 0.90 12.20; O 3.95 0.13 11.83; O 3.02 2.69 11.84; Al -0.09 3.16 -12.18; O 0.64 1.37 -12.53; Al -0.08 3.46 12.20; O 1.56 -1.19 -12.53; O -1.01 -5.65 -11.48; O -0.81 -5.00 11.83; O 3.75 4.61 -11.48; O -3.20 -1.19 -12.53; O 1.38 -0.55 12.90; O 0.84 2.02 12.90; O 0.64 -3.76 -12.53; O -4.11 -6.72 10.49; Al -2.46 -4.23 12.20; Al 4.67 -1.67 12.20; Al 4.67 -1.97 -12.18; Al 4.67 6.06 -10.76; O 1.56 3.94 -12.53; Al -2.47 -4.53 -12.18; O -4.12 1.37 -12.53; O 0.84 -3.11 12.90; O -3.38 -0.55 12.90; Al 4.67 3.16 -12.18; Al 4.67 3.46 12.20; O 3.95 5.26 11.83; Al -0.08 0.57 13.61; O -3.92 2.02 12.90; Al 2.29 5.73 -12.18; O -4.12 -3.76 -12.53; O 1.38 4.58 12.90; Al 2.30 6.03 12.20; O -3.92 -3.11 12.90; Al 2.30 -1.99 13.61; Al -2.46 -1.99 13.61; O -1.74 0.50 -13.89; O -0.81 -1.22 13.96; O -0.82 -2.07 -13.89; O -1.73 1.34 13.96; Al 2.30 3.14 13.61; Al -2.46 3.14 13.61; O 3.02 0.50 -13.89; O -0.82 3.06 -13.89; Al -0.09 1.28 -14.23; O 3.02 1.34 13.96; Al -0.08 -4.56 13.61; O -3.20 -6.32 -12.53; Al 4.68 0.57 13.61; Al 2.30 -1.28 -14.23; Al -2.46 -1.28 -14.23; O -3.38 -5.68 12.90; O -0.81 3.91 13.96; O 3.95 -1.22 13.96; O -1.73 -3.79 13.96; O 3.94 -2.07 -13.89; Al -0.09 -3.85 -14.23; O -1.74 -4.63 -13.89; O 3.94 3.06 -13.89; Al 2.30 3.85 -14.23; O 0.86 -0.14 -14.93; O 3.95 3.91 13.96; Al 4.67 1.28 -14.23; O 1.35 2.42 -14.93; O 1.35 -2.71 -14.93; O 3.02 5.63 -13.89; O 0.65 0.48 15.32; O -3.90 -0.14 -14.93; Al 4.68 5.70 13.61; O -3.41 2.42 -14.93; O 1.56 -2.08 15.32; O -3.41 -2.71 -14.93; O 3.02 6.47 13.96; O 1.56 3.05 15.32; Al -0.08 -1.30 15.66; Al -0.07 -1.60 -15.67; O 0.86 4.99 -14.93; O -3.19 -2.08 15.32; Al -2.46 -6.41 -14.23; Al 2.28 0.96 -15.67; O -4.11 0.48 15.32; Al 2.29 1.27 15.66; Al -2.48 0.96 -15.67; Al -2.47 1.27 15.66; O -3.19 3.05 15.32; O 0.65 -4.65 15.32; Al -0.07 3.53 -15.67; O -0.78 1.60 -16.02; Al -0.08 3.83 15.66; O -1.78 -0.96 -16.02; Al 4.67 6.41 -14.23; Al 2.29 -3.86 15.66; O -3.90 -5.27 -14.93; Al -2.47 -3.86 15.66; O 2.98 -0.96 -16.02; Al 4.68 -1.30 15.66; Al -2.48 -4.17 -15.67; O -1.52 -0.16 16.35; O -0.78 -3.53 -16.02; Al 4.69 -1.60 -15.67; O -4.11 -4.65 15.32; O -1.03 2.41 16.35; O 3.98 1.60 -16.02; O -1.03 -2.72 16.35; O -1.78 4.17 -16.02; O 3.24 -0.16 16.35; Al 4.69 3.53 -15.67; Al 4.68 3.83 15.66; O 2.98 4.17 -16.02; O 3.73 2.41 16.35; Al 2.28 6.09 -15.67; O 3.73 -2.72 16.35; Al -0.10 0.95 17.11; O -1.52 -5.29 16.35; Al 2.31 -1.61 17.11; Al -2.45 -1.61 17.11; O 0.60 -0.97 -17.33; O 3.24 4.97 16.35; O 1.60 1.60 -17.33; Al -0.10 -4.18 17.11; Al 2.31 3.52 17.11; Al -2.45 3.52 17.11; O -3.15 1.60 -17.33; Al 4.66 0.95 17.11; O 1.60 -3.53 -17.33; O 0.60 4.16 -17.33; O 3.98 6.73 -16.02; O -4.15 -0.97 -17.33; O -3.15 -3.53 -17.33; Al 4.66 6.08 17.11; O -4.15 -6.10 -17.33"}, "run_times": ["relaxations with the learned potential PET-MAD, which propose the guest's sites, 3 runs (270 to 400 atoms): 84 to 576 s each on 16 vCPUs (AMD EPYC).", "r²SCAN relaxation, 5 runs (270 atoms): 69 to 172 s each on 8 vCPUs (AMD EPYC).", "r²SCAN single point, with a search for lower electronic states, in the DFT code, 2 runs (270 atoms): 222 to 321 s each on 8 vCPUs (AMD EPYC).", "r²SCAN band edges of the perfect crystal (10 atoms): 4 s on 16 vCPUs (AMD EPYC).", "HSE06 stresses of the perfect crystal, for its lattice, in the DFT code (10 atoms): 20 s on 16 vCPUs (AMD EPYC).", "HSE06 single point, with a search for lower electronic states, in the DFT code, 5 runs (270 to 400 atoms): 32 to 74 s each on one H200.", "HSE06 single point, with a search for lower electronic states, in the DFT code (270 atoms): 33 s on one H100.", "HSE06 band edges of the perfect crystal (10 atoms): 11 s on 16 vCPUs (AMD EPYC).", "r²SCAN electronic permittivity of the perfect crystal (10 atoms): 19 s on 16 vCPUs (AMD EPYC).", "DD-PBE0 stresses of the perfect crystal, for its lattice, in the DFT code (10 atoms): 20 s on 16 vCPUs (AMD EPYC).", "DD-PBE0 single point, with a search for lower electronic states, in the DFT code, 2 runs (270 to 400 atoms): 36 to 89 s each on one H100.", "DD-PBE0 single point, with a search for lower electronic states, in the DFT code, 4 runs (270 to 400 atoms): 45 to 114 s each on one H200.", "DD-PBE0 band edges of the perfect crystal (10 atoms): 11 s on 16 vCPUs (AMD EPYC).", "PBEsol stresses of the perfect crystal, for its lattice, in the DFT code (10 atoms): 5 s on 16 vCPUs (AMD EPYC).", "PBEsol single point, with a search for lower electronic states, in the DFT code, 2 runs (270 atoms): 150 to 169 s each on 8 vCPUs (AMD EPYC).", "PBEsol band edges of the perfect crystal (10 atoms): 4 s on 16 vCPUs (AMD EPYC).", "r²SCAN relaxation, 6 runs (400 atoms): 102 to 200 s each on 16 vCPUs (AMD EPYC).", "r²SCAN relaxation, 4 runs (400 atoms): 12 to 16 s each on one H200.", "r²SCAN single point, with a search for lower electronic states, in the DFT code, 4 runs (400 atoms): 23 to 26 s each on one H200.", "PBEsol single point, with a search for lower electronic states, in the DFT code, 3 runs (400 atoms): 16 to 19 s each on one H200.", "r²SCAN single point, with a search for lower electronic states, in the DFT code (400 atoms): 37 s on one H100.", "PBEsol single point, with a search for lower electronic states, in the DFT code (400 atoms): 19 s on one H100."]}